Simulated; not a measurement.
{"material": "Fm-3m Ir₂P(100) on P-6m2 NbN(10-10)", "family": "joints between two conductors", "design": {"substrate": "NbN P-6m2", "film": "Ir2P", "fit": 1}, "method": "One abrupt interface between two stoichiometric slabs in vacuum, at 0 K, with the film strained to the substrate. Indices are on the axes of each space group's standard setting. Each crystal was relaxed beforehand in r²SCAN+rVV10 in VASP. The learned potential PET-MAD ranked its faces and endings, and with D3 chose the arrangement, and but for magnetic metals and some other magnets set the film's thinning and inner displacements and each slab's far face, which DFT holds as they are. r²SCAN+rVV10 in our DFT code (PAW, 480 eV, dipole correction) relaxed up to 6 Å on each side of the interface, and the same atoms of each slab alone, for up to three pairs of endings. The values are those of the pair with the highest work of separation less the cost of its two cuts, which is the potential's less what the bare slabs gain in DFT.", "check_against_measurements": {"summary": "The works were compared with published values for 30 pairs. The 6 pairs of solid elements, whose values rest on estimated surface energies, were 0.27 J/m² off (root mean square), but the 24 of a metal on a carbide, nitride or boride, mostly measured as liquid drops and then raised by 28% (the median by which the solid metals' calculated surface energies exceed their liquids' measured surface tensions), were 1.3 J/m² too high on average, and their differences hardly beat predicting none (1.15 against 1.26 J/m²). The work functions of 41 faces, nearly all of elements, were 0.31 eV off, and 0.11 eV too low on average. Works between other compounds, and the distance, are unchecked. About a fifth of the library was added after this comparison: most of its magnets, ordered alloys and semimetals, every crystal of over 24 atoms, and those with Pr, Nd or a noble gas.", "properties": {"work of separation": {"bar": "missed, with an error in a change of 1.18 J/m², against a bar of 0.45 and 1.44 for predicting no change", "least_change_taken_as_resolved": "1.45 J/m²"}, "contact potential": {"bar": "missed, with an error in a change of 0.41 eV, against a bar of 0.30 and 0.82 for predicting no change", "least_change_taken_as_resolved": "0.45 eV"}}}, "warnings": ["Nothing tests how far the two crystals would react in time, or whether this interface could be grown. Other faces, endings or oxygen contents can give very different values."], "substrate": {"formula": "NbN", "space_group": "P-6m2", "lattice_lengths_A": [2.948, 2.948, 2.873], "face": "(10-10)", "cells_in_the_ending": 1, "outer_planes_before_relaxing": "N, Nb at 0.9 Å, N at 2.6 Å", "on_the_relaxed_bare_face": "each element's outermost atom lies at a depth of 0.0 Å for N and 0.6 Å for Nb", "bare_work_function_eV": 5.64}, "film": {"formula": "Ir2P", "space_group": "Fm-3m", "lattice_lengths_A": [5.531, 5.531, 5.531], "face": "(100)", "cells_in_the_ending": 1, "outer_planes_before_relaxing": "Ir₂, P at 1.4 Å, Ir₂ at 2.8 Å", "on_the_relaxed_bare_face": "each element's outermost atom lies at a depth of 0.0 Å for Ir and 1.3 Å for P", "note": "The lattice lengths are the unstrained crystal's, and the bare levels the strained film's.", "bare_work_function_eV": 5.11}, "fit": "5 cells of Ir₂P(100) on 9 of NbN(10-10), with [031] along [0001], in 76.2 Å² and 165 atoms; the film is strained by +1.1% and −1.5% in the plane and +0.2% along its normal", "values": {"work_of_separation_J_per_m2": 3.5, "shortest_distance_across_A": 2.04, "contact_potential_eV": -0.53}, "standard_errors": {}, "definitions": {"work_of_separation_J_per_m2": "The energy to part the interface into two relaxed slabs, with the film still strained.", "shortest_distance_across_A": "The shortest distance between an atom of the substrate and one of the film.", "contact_potential_eV": "The film's work function less the substrate's, on the bare faces that join."}, "search": ["the learned potential PET-MAD, with D3's dispersion, relaxed 32 placings of 2 pairs of endings, and has a work of separation of 3.42 J/m² for this one", "NbN ends, before relaxing and in one cell of its face, in N, Nb at 0.9 Å, N at 2.6 Å", "Ir₂P ends, before relaxing and in one cell of its face, in Ir₂, P at 1.4 Å, Ir₂ at 2.8 Å"], "other_endings": [], "bonding": "shortest distance across 2.04 Å (Ir–N, the film's atom first); contacts within 1.17 times their covalent radii and 0.7 Å of both atoms' shortest: Ir–N 11.8 per nm² at 2.04–2.10 Å, Ir–Nb 2.6 per nm² at 2.77–2.89 Å", "structure": {"cell_A": [[8.618, 0.0, 0.0], [0.0, 8.844, 0.0], [0.0, 0.0, 38.4]], "symbols": "Nb N Nb N Nb N Nb N Nb N Nb N Nb N Nb N Nb N Nb N Nb N Nb N Nb N Nb N Nb N Nb N Nb N Nb N Nb N Nb N Nb N Nb N Nb N Nb N Nb N Nb N Nb N Nb N Nb N Nb N Nb N Nb N Nb N Nb N Nb N Nb N Nb N Nb N Nb N Nb N Nb N Nb N Nb N Nb N Nb N P Ir Ir P Ir Ir P Ir Ir P Ir Ir P Ir Ir P Ir Ir P Ir Ir P Ir Ir P Ir Ir P Ir Ir P Ir Ir P Ir Ir P Ir Ir P Ir Ir P Ir Ir P Ir Ir P Ir Ir P Ir Ir P Ir Ir P Ir Ir P Ir Ir P Ir Ir P Ir Ir P Ir Ir P Ir Ir", "substrate_atoms": 90, "positions_from_the_learned_potential_A": [[8.62, 2.95, 6.63], [1.43, 1.47, 7.47], [8.62, 1.47, 9.16], [1.43, 8.84, 10.02], [0.0, 2.95, 11.72], [1.44, 1.47, 12.57], [0.0, 1.47, 14.28], [1.44, 8.84, 15.12], [0.03, 8.83, 16.85], [1.49, 1.41, 17.55], [8.62, 5.89, 6.63], [1.43, 4.42, 7.47], [8.62, 4.42, 9.16], [1.43, 2.95, 10.02], [0.0, 5.9, 11.72], [1.44, 4.42, 12.57], [8.62, 4.42, 14.28], [1.43, 2.94, 15.13], [0.0, 2.92, 16.85], [1.37, 4.36, 17.54], [8.62, 8.84, 6.63], [1.43, 7.37, 7.47], [8.62, 7.37, 9.16], [1.43, 5.9, 10.02], [0.0, 8.84, 11.72], [1.44, 7.37, 12.57], [0.0, 7.37, 14.28], [1.42, 5.89, 15.12], [8.61, 5.87, 16.88], [1.43, 7.31, 17.51], [2.87, 2.95, 6.63], [4.31, 1.47, 7.47], [2.87, 1.47, 9.16], [4.31, 8.84, 10.02], [2.87, 2.95, 11.72], [4.31, 1.47, 12.57], [2.88, 1.48, 14.29], [4.33, 0.01, 15.12], [2.89, 8.84, 16.86], [4.38, 1.53, 17.54], [2.87, 5.89, 6.63], [4.31, 4.42, 7.47], [2.87, 4.42, 9.16], [4.31, 2.95, 10.02], [2.87, 5.9, 11.72], [4.31, 4.42, 12.57], [2.87, 4.42, 14.29], [4.31, 2.96, 15.13], [2.87, 2.95, 16.88], [4.26, 4.49, 17.54], [2.87, 8.84, 6.63], [4.31, 7.37, 7.47], [2.87, 7.37, 9.16], [4.31, 5.9, 10.02], [2.87, 8.84, 11.72], [4.31, 7.37, 12.57], [2.87, 7.37, 14.28], [4.3, 5.9, 15.12], [2.86, 5.9, 16.86], [4.32, 7.43, 17.51], [5.75, 2.95, 6.63], [7.18, 1.47, 7.47], [5.74, 1.47, 9.16], [7.18, 8.84, 10.02], [5.75, 2.95, 11.72], [7.18, 1.47, 12.57], [5.75, 1.48, 14.28], [7.18, 0.0, 15.12], [5.76, 0.02, 16.88], [7.25, 1.46, 17.53], [5.75, 5.89, 6.63], [7.18, 4.42, 7.47], [5.74, 4.42, 9.16], [7.18, 2.95, 10.02], [5.75, 5.9, 11.72], [7.18, 4.42, 12.57], [5.74, 4.43, 14.28], [7.18, 2.95, 15.12], [5.75, 2.98, 16.86], [7.12, 4.44, 17.53], [5.75, 8.84, 6.63], [7.18, 7.37, 7.47], [5.74, 7.37, 9.16], [7.18, 5.9, 10.02], [5.75, 8.84, 11.72], [7.18, 7.37, 12.57], [5.75, 7.38, 14.28], [7.18, 5.9, 15.12], [5.72, 5.91, 16.84], [7.18, 7.37, 17.48], [7.19, 2.94, 31.77], [5.47, 2.05, 30.51], [8.06, 1.17, 30.52], [1.16, 2.06, 29.14], [8.05, 1.17, 27.75], [0.3, 3.82, 27.75], [7.19, 2.94, 26.38], [0.3, 3.83, 25.0], [8.05, 1.17, 25.0], [1.15, 2.07, 23.62], [8.05, 1.18, 22.23], [5.45, 2.03, 22.19], [7.2, 2.94, 20.88], [0.49, 4.07, 19.4], [7.87, 1.25, 19.49], [0.3, 8.24, 31.77], [7.19, 7.36, 30.51], [1.16, 6.48, 30.52], [2.88, 7.36, 29.14], [1.16, 6.48, 27.75], [2.02, 0.29, 27.75], [0.3, 8.25, 26.38], [2.02, 0.29, 25.0], [1.16, 6.48, 25.0], [2.88, 7.37, 23.62], [1.16, 6.51, 22.23], [7.19, 7.36, 22.24], [0.23, 8.3, 20.82], [1.83, 0.58, 19.42], [1.33, 6.72, 19.49], [3.74, 1.17, 31.77], [2.02, 0.29, 30.51], [4.61, 8.24, 30.52], [6.33, 0.29, 29.14], [4.61, 8.25, 27.75], [5.47, 2.06, 27.75], [3.74, 1.17, 26.38], [5.47, 2.06, 25.0], [4.6, 8.25, 25.0], [6.32, 0.29, 23.61], [4.6, 8.22, 22.23], [1.99, 0.29, 22.22], [3.7, 1.02, 20.86], [5.27, 1.82, 19.39], [4.42, 8.01, 19.49], [5.47, 6.48, 31.77], [3.75, 5.59, 30.51], [6.33, 4.71, 30.52], [8.05, 5.59, 29.14], [6.33, 4.71, 27.75], [7.19, 7.36, 27.75], [5.47, 6.48, 26.38], [7.19, 7.36, 25.0], [6.33, 4.71, 25.0], [8.06, 5.59, 23.61], [6.33, 4.7, 22.23], [3.77, 5.59, 22.22], [5.53, 6.43, 20.83], [7.18, 7.36, 19.5], [6.5, 4.62, 19.49], [2.02, 4.71, 31.77], [0.3, 3.82, 30.51], [2.88, 2.94, 30.52], [4.61, 3.83, 29.14], [2.88, 2.94, 27.75], [3.74, 5.59, 27.75], [2.02, 4.71, 26.38], [3.74, 5.59, 25.0], [2.88, 2.94, 25.0], [4.62, 3.81, 23.62], [2.88, 2.94, 22.32], [0.31, 3.85, 22.19], [2.06, 4.86, 20.86], [3.93, 5.3, 19.42], [2.88, 2.94, 19.76]], "relaxed_positions_A": [[8.62, 2.95, 6.63], [1.43, 1.47, 7.47], [8.62, 1.47, 9.16], [1.43, 8.84, 10.02], [0.0, 2.95, 11.72], [1.44, 1.47, 12.57], [0.0, 1.46, 14.28], [1.44, 8.84, 15.12], [0.01, 8.83, 16.85], [1.48, 1.41, 17.5], [8.62, 5.89, 6.63], [1.43, 4.42, 7.47], [8.62, 4.42, 9.16], [1.43, 2.95, 10.02], [0.0, 5.9, 11.72], [1.44, 4.42, 12.57], [8.62, 4.42, 14.28], [1.43, 2.93, 15.13], [0.0, 2.92, 16.84], [1.37, 4.36, 17.49], [8.62, 8.84, 6.63], [1.43, 7.37, 7.47], [8.62, 7.37, 9.16], [1.43, 5.9, 10.02], [0.0, 8.84, 11.72], [1.44, 7.37, 12.57], [-0.0, 7.37, 14.28], [1.42, 5.89, 15.12], [8.61, 5.89, 16.86], [1.44, 7.32, 17.48], [2.87, 2.95, 6.63], [4.31, 1.47, 7.47], [2.87, 1.47, 9.16], [4.31, 8.84, 10.02], [2.87, 2.95, 11.72], [4.31, 1.47, 12.57], [2.88, 1.48, 14.28], [4.33, 0.01, 15.12], [2.88, 8.84, 16.84], [4.37, 1.54, 17.49], [2.87, 5.89, 6.63], [4.31, 4.42, 7.47], [2.87, 4.42, 9.16], [4.31, 2.95, 10.02], [2.87, 5.9, 11.72], [4.31, 4.42, 12.57], [2.87, 4.42, 14.28], [4.31, 2.96, 15.13], [2.87, 2.95, 16.87], [4.27, 4.49, 17.5], [2.87, 8.84, 6.63], [4.31, 7.37, 7.47], [2.87, 7.37, 9.16], [4.31, 5.9, 10.02], [2.87, 8.84, 11.72], [4.31, 7.37, 12.57], [2.87, 7.37, 14.27], [4.31, 5.9, 15.12], [2.86, 5.9, 16.84], [4.31, 7.42, 17.48], [5.75, 2.95, 6.63], [7.18, 1.47, 7.47], [5.74, 1.47, 9.16], [7.18, 8.84, 10.02], [5.75, 2.95, 11.72], [7.18, 1.47, 12.57], [5.75, 1.48, 14.28], [7.18, 0.0, 15.13], [5.75, 0.0, 16.85], [7.22, 1.46, 17.53], [5.75, 5.89, 6.63], [7.18, 4.42, 7.47], [5.74, 4.42, 9.16], [7.18, 2.95, 10.02], [5.75, 5.9, 11.72], [7.18, 4.42, 12.57], [5.75, 4.43, 14.27], [7.18, 2.95, 15.13], [5.74, 2.98, 16.84], [7.14, 4.44, 17.53], [5.75, 8.84, 6.63], [7.18, 7.37, 7.47], [5.74, 7.37, 9.16], [7.18, 5.9, 10.02], [5.75, 8.84, 11.72], [7.18, 7.37, 12.57], [5.75, 7.37, 14.28], [7.18, 5.89, 15.13], [5.74, 5.91, 16.85], [7.18, 7.37, 17.46], [7.19, 2.94, 31.78], [5.47, 2.06, 30.52], [8.06, 1.17, 30.53], [1.16, 2.06, 29.14], [8.06, 1.17, 27.76], [0.3, 3.83, 27.76], [7.19, 2.94, 26.39], [0.3, 3.83, 25.0], [8.05, 1.18, 25.01], [1.14, 2.06, 23.63], [8.06, 1.18, 22.25], [5.46, 2.03, 22.17], [7.2, 2.95, 20.86], [0.49, 4.03, 19.33], [7.87, 1.24, 19.52], [0.3, 8.25, 31.78], [7.19, 7.36, 30.52], [1.16, 6.48, 30.53], [2.88, 7.37, 29.14], [1.16, 6.48, 27.76], [2.02, 0.29, 27.76], [0.3, 8.25, 26.39], [2.02, 0.29, 25.0], [1.16, 6.48, 25.01], [2.88, 7.37, 23.62], [1.16, 6.52, 22.23], [7.19, 7.37, 22.25], [0.24, 8.3, 20.83], [1.8, 0.6, 19.39], [1.38, 6.71, 19.47], [3.75, 1.17, 31.78], [2.02, 0.29, 30.52], [4.61, 8.25, 30.53], [6.33, 0.29, 29.14], [4.61, 8.25, 27.76], [5.47, 2.06, 27.76], [3.74, 1.18, 26.39], [5.47, 2.06, 25.0], [4.61, 8.25, 25.01], [6.32, 0.29, 23.61], [4.6, 8.21, 22.23], [2.02, 0.3, 22.22], [3.72, 1.03, 20.84], [5.27, 1.86, 19.32], [4.37, 8.02, 19.47], [5.47, 6.48, 31.78], [3.75, 5.59, 30.52], [6.33, 4.71, 30.53], [8.06, 5.6, 29.14], [6.33, 4.71, 27.76], [7.19, 7.37, 27.76], [5.47, 6.48, 26.39], [7.19, 7.37, 25.0], [6.33, 4.71, 25.01], [8.06, 5.6, 23.62], [6.32, 4.71, 22.25], [3.75, 5.59, 22.22], [5.52, 6.43, 20.83], [7.19, 7.36, 19.49], [6.51, 4.65, 19.52], [2.02, 4.71, 31.78], [0.3, 3.83, 30.52], [2.89, 2.94, 30.53], [4.61, 3.83, 29.14], [2.88, 2.94, 27.76], [3.75, 5.6, 27.76], [2.02, 4.71, 26.39], [3.74, 5.6, 25.0], [2.88, 2.94, 25.01], [4.62, 3.82, 23.63], [2.88, 2.94, 22.36], [0.31, 3.86, 22.18], [2.05, 4.85, 20.84], [3.95, 5.29, 19.39], [2.88, 2.94, 19.77]], "largest_force_eV_per_A": 0.038}, "run_times": ["structure search with the learned potential PET-MAD and D3 (165 atoms): 332 s on 16 vCPUs (AMD EPYC).", "r²SCAN+rVV10 relaxation of a slab in our DFT code, 3 runs (75 to 165 atoms): 50 to 237 s each on 16 vCPUs (AMD EPYC).", "r²SCAN+rVV10 single point of a slab in our DFT code, 3 runs (75 to 165 atoms): 42 to 449 s each on 16 vCPUs (AMD EPYC)."]}